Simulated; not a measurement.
{"formula": "Tl2AgCaBr5", "space_group": "Cmc2_1", "property": "electric field gradients and quadrupole couplings", "method": {"name": "r²SCAN+rVV10", "program": "dft", "known_error": "In our tests on 74 crystals, 83 quadrupole couplings of various elements lay typically 10% from the measured ones, and within 25% four times in five, though small ones can be far off."}, "notes": ["The gradients are for atoms at rest. Vzz is the tensor's principal value of largest size. A coupling is the size of eQVzz/h, for the isotope's tabulated quadrupole moment Q (Stone, IAEA, INDC(NDS)-0833, 2021). A site's number counts its element's sites in the structure's order.", "Spin–orbit coupling is left out, which can move the gradients at and beside Tl. In our tests it moved some heavy elements' by next to nothing, and Bi's in Bi₂Se₃ by over half.", "We haven't compared a gradient at Tl1 and Tl2 with measurement, so the known error doesn't cover it.", "The remaining notes are on the crystal's structure and ground state.", "r²SCAN+rVV10 puts Cu's and Ag's filled d levels too high, so such a compound's gap is typically 1 to 2 eV too narrow, and can close.", "With spin–orbit coupling a gap in r²SCAN+rVV10 is usually too narrow, so it needn't be nearer the real one than the gap without."], "caution": "Some of these results are doubtful; see the notes after them.", "structure": {"cell": {"a": 4.324, "b": 18.632, "c": 13.75}, "sites": [["Tl", "4a", 0, 0.1091, 0], ["Tl", "4a", 0, 0.1299, 0.3728], ["Ag", "4a", 0, 0.4765, 0.2381], ["Ca", "4a", 0, 0.2049, 0.6732], ["Br", "4a", 0, 0.052, 0.6342], ["Br", "4a", 0, 0.287, 0.0316], ["Br", "4a", 0, 0.3089, 0.3143], ["Br", "4a", 0, 0.3597, 0.6833], ["Br", "4a", 0, 0.4932, 0.9216]], "relaxed_in": "r²SCAN+rVV10", "starting_structure": "a calculated one from the Alexandria database"}, "values": {"sites": {"Tl1": {"Vzz_1e21_V_per_m2": 7.44, "asymmetry": 0.93}, "Tl2": {"Vzz_1e21_V_per_m2": 6.03, "asymmetry": 0.34}, "Ag": {"Vzz_1e21_V_per_m2": 10.2, "asymmetry": 0.46}, "Ca": {"Vzz_1e21_V_per_m2": 0.74, "asymmetry": 0.16, "isotope": "43Ca", "quadrupole_coupling_size_MHz": 0.728, "highest_NQR_line_MHz": 0.156}, "Br1": {"Vzz_1e21_V_per_m2": 7.16, "asymmetry": 0.69, "Vzz_axis": "along a", "isotope": "79Br", "quadrupole_coupling_size_MHz": 53.5, "highest_NQR_line_MHz": 28.8}, "Br2": {"Vzz_1e21_V_per_m2": -6.27, "asymmetry": 0.55, "Vzz_axis": "at 79° to its shortest bond (to Ca)", "isotope": "79Br", "quadrupole_coupling_size_MHz": 46.8, "highest_NQR_line_MHz": 24.6}, "Br3": {"Vzz_1e21_V_per_m2": 3.25, "asymmetry": 0.85, "Vzz_axis": "along a", "isotope": "79Br", "quadrupole_coupling_size_MHz": 24.3, "highest_NQR_line_MHz": 13.5}, "Br4": {"Vzz_1e21_V_per_m2": -3.95, "asymmetry": 0.5, "Vzz_axis": "along a", "isotope": "79Br", "quadrupole_coupling_size_MHz": 29.5, "highest_NQR_line_MHz": 15.3}, "Br5": {"Vzz_1e21_V_per_m2": 9.17, "asymmetry": 0.18, "Vzz_axis": "along c", "isotope": "79Br", "quadrupole_coupling_size_MHz": 68.5, "highest_NQR_line_MHz": 34.4}}}, "ground_state": {"method": "r²SCAN+rVV10", "program": "dft", "energy_above_hull_meV_per_atom": 13, "magnetic_order": "none"}, "notes_on_the_results": {"notes": ["By Löwdin's projections, Br1's p orbital along the axis of Vzz holds 1.81 electrons, and the two across it 1.84 each on average; Br2's p orbital along the axis of Vzz holds 1.84 electrons, and the two across it 1.80 each on average; Br5's p orbital along the axis of Vzz holds 1.79 electrons, and the two across it 1.80 each on average. These counts move charge from anions to cations, so they compare only between sites with like neighbours, and to about 0.03 electron. In our tests an imbalance of under 0.2 electron followed the gradient poorly.", "Where the asymmetry is near 1, Vzz's sign and axis say little.", "The remaining notes are on the crystal's structure and ground state.", "The crystal's relaxation moved far from the starting structure."]}, "run_times": {"this_property": ["r²SCAN+rVV10 single point with electric field gradients (18 atoms, 80 k-points): 23 s on 16 vCPUs (Intel Xeon).", "r²SCAN+rVV10 single point (18 atoms, 80 k-points): 18 s on 16 vCPUs (AMD EPYC).", "Together these used 11 vCPU-minutes."]}}